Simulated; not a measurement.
{"formula": "TeO2", "space_group": "Pbca", "property": "point defect", "of": {"defect": "F on O's site", "site": ["O", "8c", 0.2137, 0.0808, 0.6666]}, "method": {"name": "HSE06 supercell at one k-point, with the atoms held where r²SCAN+rVV10 left them after a search in PBEsol, and corrected for its size", "program": "VASP 6.6.1, with our DFT code for the band gap and the permittivities, and pydefect 0.10.1 for the correction", "known_error": "Twenty donors' levels were 0.13 eV from measured ones on average, but the eight deeper than 0.1 eV were 0.3 off and the worst 1.2."}, "notes": ["Charges from +1 to −1 were calculated, in a supercell of 96 atoms whose images lie 11.2 Å apart. There, at one mean-value k-point, away from Γ, VASP relaxed eleven defect structures with PBEsol, and then, with r²SCAN+rVV10, the best at each charge that the defect held. A relaxation stops, often at its first step in the second functional, once it is predicted to gain under 4 meV more in the first or 8 meV in the second, and that gain is counted. One that runs out of steps may have up to 50 meV left. The size correction (after Kumagai and Oba) uses a static permittivity of 8 to 23 by axis. Of two sites it is on the one that is lowest at a charge of +1, by 0.22 eV in PBEsol. Its other charges were started only there, and on another site its levels may differ.", "Only the nearest neighbours are listed, so longer bonds may be left out.", "The remaining notes are on the crystal's structure and ground state.", "A real form can lie above another if it is made at high pressure or temperature. DFT can also misrank two forms, as r²SCAN puts rutile above anatase, and hcp Co above bcc.", "The gap in r²SCAN+rVV10 is typically 20 to 30% too narrow, by our tests."], "caution": "Some of these results are doubtful; see the notes after them.", "structure": {"cell": {"a": 5.359, "b": 5.61, "c": 12.159}, "sites": [["Te", "8c", 0.0205, 0.123, 0.1177], ["O", "8c", 0.139, 0.1697, 0.9715], ["O", "8c", 0.2137, 0.0808, 0.6666]], "relaxed_in": "r²SCAN+rVV10", "starting_structure": "a measured one from the Crystallography Open Database"}, "values": {"host_band_gap_eV": 3.29, "stable_charges": [1, -1], "transition_levels": [{"charges": "+1/-1", "above_valence_band_eV": 2.65, "below_conduction_band_eV": 0.65}]}, "ground_state": {"method": "r²SCAN+rVV10", "program": "our DFT code", "energy_above_hull_meV_per_atom": 7, "magnetic_order": "none"}, "notes_on_the_results": {"notes": ["VASP then ran HSE06 on four of the defect's structures and on the perfect cell, with the atoms held. Those are the states that were stable in r²SCAN or might become so, and the hybrid hasn't tested any other charge. The valence-band top is the perfect cell's highest level, moved by r²SCAN's step from its k-point to the true top, and the gap of 3.3 eV is HSE06's by our DFT code. These values leave out spin–orbit coupling, which narrows the ground state's gap by 0.07 eV.", "As the Fermi level rises through the gap, the defect's charge goes from +1 to −1. (+1/−1) lies 2.65 eV above the valence-band top and 0.65 eV below the conduction-band bottom. It takes more than one electron at once (negative U), and there the charge 0 lies 0.33 eV higher.", "Counting from the valence-band top, the study from r²SCAN+rVV10's energies, in the same gap, has (+1/−1) at 2.52 eV.", "At a charge of +1, it has 2 Te at 2.10 to 2.32 Å, where O had 2 Te at 1.92 to 2.05 Å. At a charge of −1, it has 4 Te at 2.27 to 2.70 Å and 1 O at 2.53 Å, where O had 2 Te at 1.92 to 2.05 Å, and lies 1.3 Å off the site.", "HSE06 often makes so wide a gap too narrow, by a few tenths of an eV or, in the widest, by over 2 eV, so levels may lie further from one edge or both than is given, and one just inside the true gap may be missed.", "The remaining notes are on the crystal's structure and ground state.", "The crystal lies 7 meV per atom above another structure of this formula, a measured one (COD 1530871) in space group P4_32_12, whose strongest bonds, judged by their lengths, form a three-dimensional network."]}, "run_times": {"this_property": ["Our DFT code, r²SCAN single point, 2 runs (24 atoms): 9 s (24 k-points) and 24 s (100 k-points) on 4 vCPUs (AMD EPYC).", "Our DFT code, r²SCAN single point with band energies (24 atoms, 24 k-points, bands at 70 k-points): 13 s on 16 vCPUs (AMD EPYC).", "Our DFT code, r²SCAN single point with band energies, 2 runs (24 atoms): 12 s (24 k-points, bands at 12 k-points) and 24 s (64 k-points, bands at 4 k-points) on 4 vCPUs (AMD EPYC).", "Our DFT code, HSE06 single point with band energies (24 atoms, 24 k-points, bands at 1 k-point): 91 s on 16 vCPUs (AMD EPYC).", "Our DFT code, r²SCAN DFPT Γ-point phonons, permittivity and Born charges with their ground state (24 atoms, 48 k-points, further k-points of its own for the field's response): 84 s on 16 vCPUs (AMD EPYC).", "pydefect, finite-size charge corrections, 16 runs: 2 to 4 s each on 4 vCPUs, summing to 45 s.", "Its runs, timed or not, include those on the perfect crystal, and the semilocal search for the defect's structures."]}}